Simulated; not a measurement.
{"formula": "CsUO3Cl", "space_group": "P2_1/m", "property": "refractive index and optical absorption", "method": {"name": "r²SCAN with spin–orbit coupling, by independent particles, with the shift that would give HSE06's gap without the coupling, and without excitons, local fields or phonons", "program": "dft", "known_error": "In our tests it missed 15 measured gaps of compounds of Tl, Pb or Bi by 0.4 eV on average, mostly too low, and eight refractive indices were 4% too high."}, "notes": ["Each transition is smeared by 0.1 eV, which limits how well an onset is placed.", "The onsets share the error of HSE06's gap.", "The remaining notes are on the crystal's structure and ground state.", "Where empty 5f levels set the gap, that in r²SCAN can be far narrower than a hybrid functional's, and we haven't tested it against measurement.", "With spin–orbit coupling a gap in r²SCAN is usually too narrow, so it needn't be nearer the real one than the gap without."], "caution": "Some of these results are doubtful; see the notes after them.", "structure": {"cell": {"a": 7.835, "b": 4.138, "c": 8.89, "beta": 105.58}, "sites": [["Cs", "2e", 0.148, 0.25, 0.2527], ["U", "2e", 0.3815, 0.25, 0.8309], ["O", "2e", 0.175, 0.25, 0.8894], ["O", "2e", 0.5529, 0.25, 0.0815], ["O", "2e", 0.5742, 0.25, 0.7548], ["Cl", "2e", 0.7796, 0.25, 0.4082]], "relaxed_in": "r²SCAN", "starting_structure": "a measured one from the Crystallography Open Database"}, "values": {"refractive_index_at_long_wavelengths": 1.81, "electronic_permittivity": 3.26, "refractive_index_at_589_nm": 1.85, "refractive_index_at_589_nm_by_polarisation": {"at 26° from c": 1.81, "at 11° from a": 1.84, "along b": 1.91}, "birefringence_at_long_wavelengths": 0.081, "birefringence_at_589_nm": 0.099, "abbe_number": 21, "onset_of_direct_absorption_at_1_per_μm_eV": 3.38, "onset_above_band_gap_eV": 0.03, "onset_of_direct_absorption_at_10_per_μm_eV": 3.81, "direct_absorption_at_589_nm_per_μm": 0, "efficiency_of_an_ideal_solar_cell_0.5_μm_thick_by_direct_absorption_percent": 1.5}, "ground_state": {"method": "r²SCAN", "program": "dft", "energy_above_hull_meV_per_atom": 0, "magnetic_order": "none"}, "notes_on_the_results": {"notes": ["Every transition is moved up by 1.70 eV, which without the coupling would make the least direct gap 3.80 eV, as in HSE06. The coupling narrows r²SCAN's least direct gap by 0.45 eV, to 1.65 eV, which the shift makes 3.35 eV. It narrows r²SCAN's band gap by 0.45 eV, and the same change turns the 3.79 eV in HSE06 into 3.35 eV.", "Some polarisation reaches 1 per μm at 3.35 eV, and at 4.89 eV all of them do, a spread of 1.54 eV. The first polarisation lies at 34° from c and the last at 21° from a, 88° apart. In between, the strongest absorption falls back to 1.6 per μm, at 3.48 eV.", "Up to 10 eV, the mean ε₂, smoothed, has peaks of 1.6 at 3.9 eV, 1.9 at 5.4 eV, 2.2 at 9.0 eV and 1.8 at 9.6 eV.", "Without the coupling, by the same functional and shift, absorption would reach 1 per μm at 3.84 eV, which is 0.05 eV above its band gap of 3.79 eV; the spread between polarisations would be 1.65 eV; the index at 589 nm would be 1.85; the Abbe number would be 24.0; a film's efficiency would be 0.2%.", "With an empty 5f shell, the real absorption can begin far under HSE06's gap. UO₃'s begins about 1 eV under it (Wei et al., Chem. Sci. 16, 6744, 2025), and uranyl salts absorb from 2.5 eV (Skrodzki et al., Sci. Rep. 8, 11629, 2018), though our HSE06 gives UO₂F₂ a gap of 5.0 eV. The shift exceeds the unshifted direct gap with the coupling, so the strength of the absorption near the edge is uncertain. r²SCAN misplaces the f levels of uranium, so the transitions from or to them are unreliable.", "A uranyl group also absorbs light from about 2.5 eV (Skrodzki et al., 2018, Sci. Rep. 8, 11629), by an excitation within the group, which a band gap leaves out.", "HSE06's own gap with the coupling is 3.23 eV, where this spectrum takes 3.35."]}, "run_times": {"this_property": ["r²SCAN single point (12 atoms, 36 k-points): 13 s on 4 vCPUs (AMD EPYC).", "HSE06 single point with band energies (12 atoms, 48 k-points, bands at 4 k-points): 1.8 min on 16 vCPUs (AMD EPYC).", "r²SCAN+SOC single point with band energies (12 atoms, 36 k-points, with a search for the band edges over many further k-points): 2.4 min on 16 vCPUs (AMD EPYC).", "r²SCAN+SOC single point with independent-particle optics (12 atoms, 48 k-points, 1,296-point k-mesh for the optics, 152 empty bands): 18 min on 32 vCPUs (AMD EPYC).", "r²SCAN single point with independent-particle optics (12 atoms, 48 k-points, 1,296-point k-mesh for the optics, 76 empty bands): 2.1 min on 16 vCPUs (AMD EPYC).", "r²SCAN single point with independent-particle optics (12 atoms, 60 k-points, 76 empty bands): 5.9 min on 4 vCPUs (AMD EPYC).", "Together these used 12 vCPU-hours."]}}